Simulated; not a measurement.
{"formula": "V7S8", "space_group": "P-1", "property": "surface energy and work function", "of": {"face": "(-2 2 1)", "terminations": ["V7S8, with V7S8 at 1.76 Å beneath it as cut", "V7S8, with V7S8 at 1.76 Å beneath it as cut"]}, "method": {"name": "r²SCAN on a slab", "program": "dft", "known_error": "In our r²SCAN tests on four faces of Fe and Ni, work functions were 0.25 to 1.0 eV too low, and Fe's mean surface energy matched measurement; other magnets' are untested."}, "notes": ["The surface stress is rough: in our test on one face of a metal, it went from 0.8 to 1.9 N/m with the mesh and the thickness.", "The moments are sizes, for each element's outermost atoms, however deep those lie. Each is within a sphere whose radius is about 0.4 of its atom's shortest bond, so a change in that bond at the face changes the value by that alone.", "The cut breaks 20.2 V–S (2.40 to 2.56 Å) and 1.4 V–V (3.20 to 3.29 Å) bonds per nm², for the two new faces together.", "The slab's two sides end in the same planes, but their atoms may lie differently, so its energy and stress are their means, and any pair of numbers has one for each.", "The slab is bare and stoichiometric. A learned potential (PET-OMat) chose its cut and starting positions, from which r²SCAN relaxed it, with its middle held. A reconstruction may have been missed, and no other thickness was tried.", "The remaining notes are on the crystal's structure and ground state.", "A non-collinear magnetic order, of which none was calculated, may be lower.", "r²SCAN can give a metal moments that are too large, or that the real one lacks, and can choose the wrong order.", "r²SCAN's large moments on V made several metals' volumes over 5% too large in our tests."], "caution": "Some of these results are doubtful; see the notes after them.", "structure": {"cell": {"a": 6.925, "b": 7.015, "c": 6.731, "alpha": 58.68, "beta": 75.11, "gamma": 60.7}, "sites": [["V", "1a", 0, 0, 0], ["V", "1c", 0, 0.5, 0], ["V", "1d", 0.5, 0, 0], ["V", "2i", -0.0053, 0.7317, 0.498], ["V", "2i", 0.4914, 0.259, 0.4848], ["S", "2i", 0.1669, 0.0392, 0.2588], ["S", "2i", 0.1694, 0.549, 0.2385], ["S", "2i", 0.334, 0.9603, 0.7484], ["S", "2i", 0.3326, 0.4561, 0.7438]], "relaxed_in": "r²SCAN", "starting_structure": "a calculated one from the Alexandria database", "slab": {"atoms": 105, "thickness_A": 12.3, "surface_cell": {"a": 12.03, "b": 11.5, "gamma": 90.0}}}, "values": {"mean_surface_energy_J_per_m2": 1.28, "work_function_eV": [4.68, 4.72], "mean_tensile_surface_stress_averaged_over_directions_N_per_m": 0.0, "outer_atoms_move_out_from_slab_middle_A": [{"V": {"least": -0.61, "greatest": -0.28}, "S": {"least": 0.01, "greatest": 0.21}}, {"V": {"least": -0.6, "greatest": -0.29}, "S": {"least": 0.03, "greatest": 0.42}}], "moment_within_spheres_of_topmost_atoms_μB": [{"V": {"least": 1.63, "greatest": 2.02}}, {"V": {"least": 1.59, "greatest": 1.92}}], "their_moment_within_spheres_in_the_crystal_μB": [{"V": 2.02}, {"V": 1.93}]}, "ground_state": {"method": "r²SCAN", "program": "dft", "energy_above_hull_meV_per_atom": 8, "magnetic_order": "ferrimagnetic", "kind_of_order_is_decided_in_this_method": false}, "notes_on_the_results": {"notes": ["The slab was started in the crystal's magnetic order, and no other was tried, but the spins of some V atoms near a face turned over.", "Another cut of this face gives 1.34 J/m², as the mean of its two sides.", "The remaining notes are on the crystal's structure and ground state.", "The magnetic order is undecided, since the lowest states are too close to rank with confidence.", "In its magnetic order, a distortion shifts atoms by up to 0.04 Å, which is averaged out in the structure that is given.", "The ground state's bands, in r²SCAN, touch or overlap only slightly, and that functional can close a real gap."]}, "run_times": {"this_property": ["The learned potential PET-OMat, first guess at the structure, which DFT may not use (15 atoms): 12 s on 4 vCPUs (AMD EPYC).", "The learned potential PET-OMat, screening and relaxations of candidate slabs, 5 runs: from 12 s (at most 96 atoms) to 7.2 min (at most 96 atoms, 16 faces) on 16 vCPUs (AMD EPYC), summing to 14 min.", "r²SCAN relaxation in a fixed cell, 6 runs (spin-polarised, cell with vacuum): from 1.9 min (30 atoms, 36 k-points, 6 steps) to 33 min (105 atoms, 12 k-points, 13 steps) on 16 vCPUs (AMD EPYC), summing to 96 min.", "r²SCAN single point, 10 runs (spin-polarised): from 1.9 min (30 atoms, 72 k-points, cell with vacuum) to 17 min (90 atoms, 36 k-points, cell with vacuum) on 16 vCPUs, summing to 62 min.", "Together these used 46 vCPU-hours.", "These runs were for 6 cuts of its faces together."]}}